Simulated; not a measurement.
{"formula": "Bi12TiO20", "space_group": "I23", "property": "Seebeck coefficient against doping and temperature", "of": {"carriers": "holes"}, "method": {"name": "Boltzmann equation at a constant relaxation time, on HSE06's bands with spin–orbit coupling, as our own script fitted them to its levels and r²SCAN's", "program": "The DFT code and BoltzTraP2 26.3.1", "known_error": "In our only tests with gaps over 1 eV in r²SCAN, on three oxides and TiCoSb, whose gaps reach 2.2 eV, it fell short of all 14 measured coefficients, typically by a third."}, "notes": ["BoltzTraP2 interpolated the bands from 53 k-points that symmetry leaves distinct, and misses further points near the edges by about 3 meV.", "Each mass is that of one parabolic band with as many holes and the same conductivity or Seebeck coefficient.", "While one sign of carrier conducts, the coefficient depends on how the relaxation time changes with energy, and not on its length. The second set of values has scattering in proportion to the density of states, which in doped crystals missed measurements by more, nearly always falling short, and sometimes had the wrong sign.", "Doping only moves the Fermi level in the static crystal's bands, which is crude at 10²¹ per cm³. Phonon drag and polarons are left out, and whether the crystal can be so doped or so heated isn't calculated.", "The remaining notes are on the crystal's structure and ground state.", "With spin–orbit coupling a gap in r²SCAN is usually too narrow, so it needn't be nearer the real one than the gap without."], "caution": "Some of these results are doubtful; see the notes after them.", "values": {"net_doping_per_cm3": [1e+18, 1e+19, 1e+20, 1e+21], "seebeck_coefficient_microvolt_per_K": {"300 K": [608, 411, 219, 76], "600 K": [710, 512, 316, 143], "900 K": [769, 571, 374, 187]}, "seebeck_coefficient_with_scattering_by_density_of_states_microvolt_per_K": {"300 K": [544, 347, 160, 12], "600 K": [636, 438, 242, 65], "900 K": [696, 498, 301, 114]}, "conductivity_over_relaxation_time_1e18_per_ohm_m_s": {"300 K": [0.021, 0.21, 2.1, 15], "600 K": [0.015, 0.15, 1.5, 12], "900 K": [0.011, 0.11, 1.1, 9.2]}, "fermi_level_below_the_valence_band_top_eV": {"300 K": [-0.12, -0.06, 0.01, 0.12], "600 K": [-0.3, -0.18, -0.06, 0.08], "900 K": [-0.52, -0.34, -0.16, 0.03]}, "conductivity_mass_in_electron_masses": {"300 K": [1.3, 1.3, 1.4, 1.9], "600 K": [1.9, 1.9, 1.9, 2.4], "900 K": [2.6, 2.6, 2.6, 3.1]}, "seebeck_mass_in_electron_masses": {"300 K": [2.4, 2.4, 2.4, 2.6], "600 K": [2.7, 2.7, 2.7, 2.8], "900 K": [2.8, 2.8, 2.8, 2.9]}, "highest_power_factor_over_relaxation_time_1e10_W_per_m_K2_s": {"300 K": 11, "600 K": 24, "900 K": 32}, "doping_at_that_power_factor_per_cm3": {"300 K": 3e+20, "600 K": 7e+20, "900 K": 1e+21}, "seebeck_coefficient_at_that_power_factor_microvolt_per_K": {"300 K": 149, "600 K": 163, "900 K": 187}, "gap_of_these_bands_eV": 3.22}, "structure": {"cell": {"a": 10.216}, "sites": [["Bi", "24f", 0.0159, 0.1769, 0.3189], ["Ti", "2a", 0, 0, 0], ["O", "8c", 0.1932, 0.1932, 0.1932], ["O", "8c", 0.3967, 0.3967, 0.3967], ["O", "24f", 0.0125, 0.3667, 0.7479]], "relaxed_in": "r²SCAN", "starting_structure": "a calculated one from the Materials Project"}, "ground_state": {"method": "r²SCAN", "program": "dft", "energy_above_hull_meV_per_atom": 0, "magnetic_order": "none"}, "notes_on_the_results": {"notes": ["The bands are r²SCAN's, corrected by a fit to HSE06's own levels at 33 k-points. Near the edges the fit misses a point that is left out of it by about 7 meV, on average.", "The bands have a gap of 3.22 eV, against a gap of 2.58 eV in r²SCAN with spin–orbit coupling.", "Within 0.3 eV of their top, the valence bands have maxima at Γ (one valley, shared by 3 bands), at a point near k = (0.18, 0.08, 0) (one valley, 0.19 eV lower) and at Γ (one valley, shared by 3 bands of one spin, 0.24 eV lower). Here k is in the reciprocal axes of the conventional cell. Valleys with a barrier of under 15 meV between them count as one. Where the coupling parts the spins, a valley that is named for a point may lie beside it.", "The highest power factor is sought among the dopings of 10¹⁷ to 10²¹ per cm³ that give the coefficient the carriers' own sign, and leave the Fermi level within 0.5 eV of the gap. At 900 K it is still rising at one of those limits.", "The remaining notes are on the crystal's structure and ground state.", "The ground state's band edges weren't searched for again with spin–orbit coupling, so its gap with that may be too wide.", "Without spin–orbit coupling, a wide gap in r²SCAN of an oxide of Bi is typically within about 10% of the measured edge of absorption."]}, "run_times": {"this_property": ["r²SCAN+SOC single point with band energies, 5 runs (33 atoms, 3×3×3 k-mesh): from 23 s (bands at 3 k-points) to 2.0 min (bands at 38 k-points) on 16 vCPUs (Intel Xeon), summing to 5.9 min.", "Gaussian-process model of a hybrid's correction to the bands, 3 runs: 1 to 2 s each on 4 vCPUs, summing to 4 s.", "HSE06+SOC single point with band energies, 5 runs (33 atoms, 2×2×2 k-mesh, bands at 6 k-points, light settings): 5.2 to 5.9 min each on 32 vCPUs (Intel Xeon), summing to 28 min.", "BoltzTraP2, band interpolation and Boltzmann transport (33 atoms, 36 bands, 53 irreducible k-points): 6 s on 4 vCPUs (AMD EPYC).", "BoltzTraP2, band interpolation and search for valleys (33 atoms, 36 bands, 53 irreducible k-points): 2 s on 4 vCPUs (AMD EPYC).", "Together these used 17 vCPU-hours."]}}